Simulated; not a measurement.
{"formula": "Ti3SiO", "space_group": "Cmcm", "property": "phonon spectrum", "method": {"name": "harmonic phonons by finite displacements in r²SCAN", "program": "The DFT code for the forces and phonopy 4.13 for the interpolation, with our own scripts for the force constants and sums", "known_error": "In our tests on crystals that r²SCAN makes metals without moments, the entropy at 298 K was typically 2% from the measured one and at worst 13% too low (13 crystals), the highest optical frequency at Γ, without any longitudinal shift, typically 4% and at worst 14% (14), and the zone's boundary wasn't tested."}, "notes": ["The force constants are from frozen waves at 12 distinct wavevectors, on a superlattice that is at least 14 Å across.", "The electrons are smeared by 0.15 eV, which weakens any anomaly that comes from the Fermi surface.", "The sums over the modes are given whether or not the crystal survives to each temperature, and leave out anharmonicity, thermal expansion and the electrons' part.", "The k-points can move a metal's low modes far: in our tests a denser mesh raised one by half in one metal, and made a large imaginary one real in another.", "An instability that the Fermi surface causes between the calculated wavevectors could be missed, as could a weak one to a uniform strain.", "The Debye temperature is that of a Debye spectrum with the same mean frequency, and can lie far from the usual one, which rests on the sound waves.", "The dispersion's lines are in the reciprocal axes of the conventional cell, and run from Γ up to the wave that doubles the primitive cell. A point with * is interpolated, which is least sure for the lowest branches, and can make a real mode imaginary.", "Wavevectors q are in the reciprocal axes of the conventional cell. After ≡ comes the shortest equivalent one."], "values": {"has_imaginary_modes": false, "highest_frequency_cm-1": 534, "optical_frequencies_at_gamma_cm-1": [170, 186, 203, 205, 223, 232, 233, 240, 242, 257, 257, 268, 274, 290, 335, 357, 362, 382, 388, 399, 401, 408, 414, 462, 466, 515, 516], "frequencies_at_zone_boundary_cm-1": {"q = (0, 0, 1/2)": [103, 103, 105, 105, 169, 169, 221, 221, 225, 225, 237, 237, 252, 252, 267, 267, 310, 310, 359, 359, 392, 392, 399, 399, 403, 403, 467, 467, 514, 514], "q = (1, 0, 1/2) ≡ (0, 1, 1/2)": [120, 120, 170, 170, 182, 182, 205, 205, 228, 228, 243, 243, 244, 244, 268, 268, 284, 284, 365, 365, 387, 387, 402, 402, 406, 406, 469, 469, 508, 508], "q = (1/2, 1/2, 0)": [135, 162, 214, 219, 223, 232, 236, 244, 245, 255, 256, 261, 263, 271, 283, 300, 301, 333, 378, 380, 383, 400, 401, 403, 407, 414, 422, 442, 524, 532], "q = (1, 0, 0) ≡ (0, 1, 0)": [140, 143, 146, 148, 175, 178, 206, 219, 223, 225, 227, 231, 232, 244, 260, 275, 280, 340, 360, 368, 382, 390, 397, 402, 407, 411, 461, 473, 506, 512], "q = (1/2, 1/2, 1/2)": [151, 151, 211, 211, 226, 226, 254, 254, 256, 256, 262, 262, 272, 272, 286, 286, 323, 323, 381, 381, 388, 388, 401, 401, 412, 412, 434, 434, 532, 532]}, "dispersion_cm-1": {"(ζ, 0, 0)": {"ζ = 0": [0, 0, 0, 170, 186, 203, 205, 223, 232, 233, 240, 242, 257, 257, 268, 274, 290, 335, 357, 362, 382, 388, 399, 401, 408, 414, 462, 466, 515, 516], "ζ = 1/2*": [127, 164, 221, 221, 221, 230, 233, 244, 244, 249, 256, 259, 277, 280, 281, 285, 307, 330, 377, 383, 388, 397, 399, 402, 407, 414, 422, 442, 524, 532], "ζ = 1": [140, 143, 146, 148, 175, 178, 206, 219, 223, 225, 227, 231, 232, 244, 260, 275, 280, 340, 360, 368, 382, 390, 397, 402, 407, 411, 461, 473, 506, 512]}, "(0, ζ, 0)": {"ζ = 0": [0, 0, 0, 170, 186, 203, 205, 223, 232, 233, 240, 242, 257, 257, 268, 274, 290, 335, 357, 362, 382, 388, 399, 401, 408, 414, 462, 466, 515, 516], "ζ = 1/2*": [79, 86, 108, 178, 181, 197, 198, 211, 218, 226, 232, 234, 250, 262, 270, 280, 280, 337, 359, 365, 385, 389, 399, 402, 403, 413, 462, 470, 511, 514], "ζ = 1": [140, 143, 146, 148, 175, 178, 206, 219, 223, 225, 227, 231, 232, 244, 260, 275, 280, 340, 360, 368, 382, 390, 397, 402, 407, 411, 461, 473, 506, 512]}, "(0, 0, ζ)": {"ζ = 0": [0, 0, 0, 170, 186, 203, 205, 223, 232, 233, 240, 242, 257, 257, 268, 274, 290, 335, 357, 362, 382, 388, 399, 401, 408, 414, 462, 466, 515, 516], "ζ = 1/4*": [52, 54, 91, 149, 153, 210, 214, 220, 229, 230, 232, 244, 253, 261, 265, 269, 295, 326, 358, 361, 386, 392, 397, 400, 406, 410, 464, 467, 514, 515], "ζ = 1/2": [103, 103, 105, 105, 169, 169, 221, 221, 225, 225, 237, 237, 252, 252, 267, 267, 310, 310, 359, 359, 392, 392, 399, 399, 403, 403, 467, 467, 514, 514]}}, "density_of_states": {"bin_width_cm-1": 40, "percent_of_modes": [0, 1, 2, 5, 7, 16, 20, 7, 3, 18, 10, 5, 2, 4]}, "mean_frequency_cm-1": 308, "mean_frequency_by_element_cm-1": {"Ti": 255, "Si": 341, "O": 434}, "debye_temperature_of_the_mean_frequency_K": 591, "widest_gap_cm-1": 33, "branch_groups": [{"branches": 28, "range_cm-1": [0, 473], "kinetic_energy_percent": {"Ti": 63, "Si": 21, "O": 15}}, {"branches": 2, "range_cm-1": [506, 534], "kinetic_energy_percent": {"O": 86, "Ti": 14}}], "zero_point_energy_meV_per_atom": 57.3, "vibrational_free_energy_meV_per_atom": {"50 K": 57, "100 K": 56, "200 K": 49, "298 K": 33, "600 K": -54, "1000 K": -226}, "vibrational_entropy_J_per_K_mol_atoms": {"50 K": 0.5, "100 K": 3.2, "200 K": 11.7, "298 K": 19.2, "600 K": 34.9, "1000 K": 47.2}, "isochoric_heat_capacity_J_per_K_mol_atoms": {"50 K": 1.5, "100 K": 7.5, "200 K": 16.7, "298 K": 20.6, "600 K": 23.7, "1000 K": 24.5}, "isochoric_specific_heat_at_298_K_J_per_g_K": 0.548, "mean_on_site_force_constant_N_per_m": {"Ti": 200, "Si": 206, "O": 185}, "rms_displacement_along_one_axis_at_298_K_Å": {"Ti": 0.061, "Si": 0.064, "O": 0.065}, "rms_displacement_along_one_axis_at_0_K_Å": {"Ti": 0.039, "Si": 0.045, "O": 0.051}, "rms_displacement_by_axis_at_298_K_Å": {"Ti": {"a": 0.061, "b": 0.064, "c": 0.058}, "Si": {"a": 0.067, "b": 0.066, "c": 0.06}, "O": {"a": 0.069, "b": 0.063, "c": 0.063}}}, "structure": {"cell": {"a": 3.15, "b": 10.365, "c": 7.94}, "sites": [["Ti", "4c", 0, 0.05, 0.25], ["Ti", "8f", 0, 0.3618, 0.0512], ["Si", "4c", 0, 0.7412, 0.25], ["O", "4a", 0, 0, 0]], "relaxed_in": "r²SCAN", "starting_structure": "a calculated one from the Alexandria database"}, "ground_state": {"method": "r²SCAN", "program": "dft", "energy_above_hull_meV_per_atom": 0, "magnetic_order": "none"}, "notes_on_the_results": {"notes": ["The zone's boundary is listed only where a wave doubles the cell. The softest mode there has 77% of its kinetic energy on Ti and 15% on Si, and moves the atoms mostly along b."]}, "run_times": {"this_property": ["r²SCAN single point (10 atoms, 768 k-points): 38 s on 4 vCPUs (Intel Xeon).", "r²SCAN single point, 87 runs: from 17 s (10 atoms, 768 k-points) to 9.6 min (60 atoms, 128 k-points) on 16 vCPUs, summing to 3.8 h.", "phonopy, phonon spectrum and thermal properties from given force constants (10 atoms): 3 s on 4 vCPUs (AMD EPYC).", "phonopy, phonon density of states from given force constants (10 atoms): 2 s on 4 vCPUs (AMD EPYC).", "phonopy, phonon dispersion from given force constants (10 atoms): 2 s on 4 vCPUs (AMD EPYC).", "Together these used 61 vCPU-hours."]}}